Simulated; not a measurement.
{"formula": "Pd5Pt2Cu5", "space_group": "C2/m", "property": "plasma frequency and Fermi velocity", "method": {"name": "r²SCAN", "program": "The DFT code and BoltzTraP2 26.3.1", "known_error": "In our tests on 28 metals, its plasma frequencies missed the measured ones by 13% in the median and were mostly too high, most of all in the magnets Fe and FeSn, at 1.7 and 2.6 times the measured."}, "notes": ["BoltzTraP2 interpolated the bands from 6860 irreducible k-points. The sums over the Fermi surface are at 300 K, without spin–orbit coupling. The plasma frequency is Drude's, unscreened. All electrons are taken to have one mean free path λ, which isn't calculated. Correlations that make electrons heavier are left out."], "structure": {"cell": {"a": 11.552, "b": 3.709, "c": 8.558, "beta": 116.54}, "sites": [["Pd", "2a", 0, 0, 0], ["Pd", "4i", 0.0829, 0, 0.7543], ["Pd", "4i", 0.2451, 0, 0.2405], ["Pt", "4i", 0.1627, 0, 0.4963], ["Cu", "2d", 0, 0.5, 0.5], ["Cu", "4i", 0.3328, 0, 0.0018], ["Cu", "4i", 0.4171, 0, 0.7517]], "relaxed_in": "r²SCAN", "starting_structure": "a calculated one from the Alexandria database"}, "values": {"plasma_frequency_eV": 4.53, "rms_fermi_velocity_1e5_m_per_s": 3.95, "resistivity_times_mean_free_path_1e-16_ohm_m2": 11.2, "lowest_plasma_frequency_eV": 3.73, "highest_plasma_frequency_eV": 4.93, "resistivity_times_mean_free_path_along_best_axis_1e-16_ohm_m2": 8.8, "resistivity_times_mean_free_path_along_worst_axis_1e-16_ohm_m2": 16.5}, "ground_state": {"method": "r²SCAN", "program": "dft", "energy_above_hull_meV_per_atom": 36, "magnetic_order": "none"}, "notes_on_the_results": {"notes": ["The plasma frequency is 4.93 eV at 3° from [10−1], 4.83 along b and 3.73 at 16° from [101], with a root mean square of 4.53. On their own k-mesh, these sums have 0.69 states per eV and atom at the Fermi level.", "The resistivity times λ is 8.80 × 10⁻¹⁶ Ω m² at 14° from [10−1], 10.7 along b and 16.5 at 5° from [101], with a harmonic mean of 11.2."]}, "run_times": {"this_property": ["r²SCAN single point with band energies, 22 runs (12 atoms, 288 k-points): from 13 s (bands at 137 k-points) to 50 s (bands at 686 k-points) on 16 vCPUs, summing to 9.8 min.", "BoltzTraP2, band interpolation and Boltzmann transport, 4 runs (12 atoms, 10 bands): from 8 s (137 irreducible k-points) to 41 s (2,561 irreducible k-points) on 4 vCPUs (AMD EPYC), summing to 74 s.", "BoltzTraP2, band interpolation and Boltzmann transport (12 atoms, 10 bands, 6,860 irreducible k-points): 2.1 min on 32 vCPUs (Intel Xeon).", "Together these used 3.8 vCPU-hours."]}}